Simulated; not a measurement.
{"series": "Permittivity and gap: perovskite SrTiO₃ with 7 M for Sr in 8 formula units, with its cations in a quasi-random order, stress-free", "what_changes": "M", "about": "These values are gathered from the members' own records, and the series may have further members that aren't given here. A pair of members is compared in the methods that have both. The methods disagree on it if two put it in opposite orders, each by more than any stated margin, and it's otherwise too close to tell if one is within that margin. Signs are counted likewise. A percentage is null where the mean size is within the margin. Agreement between methods doesn't show that they're right.", "quantities": [{"quantity": "1000 over the mean static permittivity", "methods_and_checks": ["DFT in VASP at 0 K, in small ordered cells, from structures that the learned potential PET-MAD proposed. Each functional has its own relaxations. A ferroelectric cell's permittivity is that of one frozen domain. So a dopant or strain that makes it more polar can lower it here, and yet raise it at room temperature, by bringing the Curie point nearer. No such permittivity has a check against measurements. Of the checks against measurements that bear on such cells, r²SCAN+rVV10 passed 2 and missed 3, as the members' records say. It missed the check of changes with doping and alloying. A doped cell is one arrangement in one shape of cell, either of which can decide the sign of a change. Undoped SrTiO₃ is slightly ferroelectric here in r²SCAN+rVV10 and PBEsol, but not in the LDA, so a change that undoes this can raise its permittivity. The real crystal isn't polar even when cold, because of its ions' quantum motion, which is left out here."], "members": [{"member": "Ba", "note": "By formal charges, its ions' shifts give a polarisation in µC/cm² of 22.3 in r²SCAN+rVV10, 21.9 in PBEsol and 16.5 in the LDA. Its own record lists a doubt.", "r²SCAN+rVV10": 17.4, "PBEsol": 15.3, "LDA": 9.0}, {"member": "Ca", "note": "By formal charges, its ions' shifts give a polarisation in µC/cm² of 5.8 in r²SCAN+rVV10, 7.2 in PBEsol and 3.1 in the LDA. Its own record lists a doubt."}]}, {"quantity": "the permittivity between fields of ±1 MV/cm along the most polarisable axis", "methods_and_checks": ["DFT in VASP at 0 K, in small ordered cells, from structures that the learned potential PET-MAD proposed. Each functional has its own relaxations. Of the checks against measurements that bear on such cells, r²SCAN+rVV10 passed none and missed 1, as the members' records say. A doped cell is one arrangement in one shape of cell, either of which can decide the sign of a change."], "members": [{"member": "Ba", "note": "The field switches it in PBEsol and the LDA. Its own record lists a doubt.", "r²SCAN+rVV10": 70.5, "PBEsol": 284.0, "LDA": 257.0}, {"member": "Ca", "note": "The field switches it in r²SCAN+rVV10 and PBEsol. Its own record lists a doubt."}]}, {"quantity": "the gap, in eV", "methods_and_checks": ["DFT in VASP at 0 K, in small ordered cells, from structures that the learned potential PET-MAD proposed. Each functional has its own relaxations, but for the hybrids and any G₀W₀, which are on the r²SCAN+rVV10 structures. Of the checks against measurements that bear on such cells, HSE06 passed 1 and missed none, as the members' records say. A doped cell is one arrangement in one shape of cell, either of which can decide the sign of a change."], "members": [{"member": "Ba", "note": "Its own record lists a doubt.", "r²SCAN+rVV10": 2.69, "PBEsol": 2.27, "LDA": 2.08, "HSE06": 3.81, "dielectric-dependent hybrid": 3.8}, {"member": "Ca", "note": "Its own record lists a doubt.", "r²SCAN+rVV10": 2.79, "PBEsol": 2.41, "LDA": 2.38, "HSE06": 3.94, "dielectric-dependent hybrid": 3.85}], "agreement": {"margin": 0.02, "all methods": {"on_each_member's_sign": {"agree": 2, "disagree": 0}, "on_each_pair's_order": {"agree": 1, "disagree": 0}}, "PBEsol against r²SCAN+rVV10": {"on_each_member's_sign": {"agree": 2, "disagree": 0}, "on_each_pair's_order": {"agree": 1, "disagree": 0}, "mean_difference": -0.4, "mean_absolute_difference_as_percent_of_the_mean_size": 14.6, "mean_absolute_difference_in_changes_between_members_as_percent_of_their_mean_size": 40.0}, "LDA against r²SCAN+rVV10": {"on_each_member's_sign": {"agree": 2, "disagree": 0}, "on_each_pair's_order": {"agree": 1, "disagree": 0}, "mean_difference": -0.51, "mean_absolute_difference_as_percent_of_the_mean_size": 18.6, "mean_absolute_difference_in_changes_between_members_as_percent_of_their_mean_size": 200.0}, "HSE06 against r²SCAN+rVV10": {"on_each_member's_sign": {"agree": 2, "disagree": 0}, "on_each_pair's_order": {"agree": 1, "disagree": 0}, "mean_difference": 1.14, "mean_absolute_difference_as_percent_of_the_mean_size": 41.4, "mean_absolute_difference_in_changes_between_members_as_percent_of_their_mean_size": 30.0}, "dielectric-dependent hybrid against r²SCAN+rVV10": {"on_each_member's_sign": {"agree": 2, "disagree": 0}, "on_each_pair's_order": {"agree": 1, "disagree": 0}, "mean_difference": 1.08, "mean_absolute_difference_as_percent_of_the_mean_size": 39.6, "mean_absolute_difference_in_changes_between_members_as_percent_of_their_mean_size": 50.0}}}]}